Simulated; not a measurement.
{"formula": "K2CaVCl6", "space_group": "Fm-3m", "property": "band gap", "method": {"name": "HSE06, without phonons or spin–orbit coupling", "program": "dft", "known_error": "In our tests on 44 magnetic insulators of 3d metals, HSE06 missed the measured gap, mostly an edge of absorption, by 0.7 eV on average, and was usually too wide."}, "notes": ["Whether the gap is direct is judged in the zone of the magnetic cell, which is twice as large as the crystal's primitive cell and folds its bands.", "Excitations within a partly filled d shell can absorb light far below this gap.", "The remaining notes are on the crystal's structure and ground state.", "r²SCAN+U+rVV10 can choose the wrong magnetic order, or give one to a crystal that really has none."], "values": {"band_gap_eV": 4.16, "gap_type": "indirect", "least_direct_gap_eV": 4.27, "sizes_of_the_largest_moments_within_atomic_spheres_μB": {"V": 2.48}}, "structure": {"cell": {"a": 10.229}, "sites": [["K", "8c", 0.25, 0.25, 0.25], ["Ca", "4a", 0, 0, 0], ["V", "4b", 0.5, 0.5, 0.5], ["Cl", "24e", 0.259, 0, 0]], "relaxed_in": "r²SCAN+U+rVV10 (U = 1 eV on V)", "starting_structure": "a calculated one from the Alexandria database"}, "ground_state": {"method": "r²SCAN+U+rVV10", "program": "dft", "energy_above_hull_meV_per_atom": 47, "band_gap_eV": 3.2, "magnetic_order": "antiferromagnetic"}, "run_times": {"this_property": ["HSE06 single point with band energies (20 atoms, 18 k-points, bands at 5 k-points, spin-polarised): 57 s on 16 vCPUs (Intel Xeon)."]}}